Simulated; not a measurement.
{"formula": "Cs3KTl2H6", "space_group": "P-3m1", "property": "refractive index and optical absorption", "method": {"name": "r²SCAN+rVV10 by independent particles, moved to HSE06's gap, without excitons, local fields, phonons or spin–orbit coupling", "program": "dft", "known_error": "In our tests on 54 crystals with direct gaps over 1.2 eV, it missed the refractive index measured below the gap by 3% on average, while Abbe numbers were about a quarter too high, and absorption near the edge was often only half the measured."}, "notes": ["If p, d or f levels of Tl form a band edge, spin–orbit coupling mixes them, which can brighten a weak or forbidden transition, though not one that parity forbids, and can shrink the spread between polarisations.", "The onsets share the error of HSE06's gap. In our tests on 150 semiconductors to which it gave 1 to 4 eV, HSE06 missed the measured gap by 0.3 eV on average, and was up to about 1 eV too narrow in ionic ones.", "Coordinates of k are in the reciprocal axes of the conventional cell.", "The remaining notes are on the crystal's structure and ground state.", "The gap in r²SCAN+rVV10 is typically 20 to 30% too narrow, by our tests."], "caution": "Some of these results are doubtful; see the notes after them.", "values": {"refractive_index_at_long_wavelengths": 2.06, "electronic_permittivity": 4.25, "refractive_index_at_589_nm": 2.25, "refractive_index_at_589_nm_by_polarisation": {"across c": 2.27, "along c": 2.22}, "birefringence_at_long_wavelengths": 0.008, "birefringence_at_589_nm": 0.056, "abbe_number": null, "onset_of_direct_absorption_at_1_per_μm_eV": 2.58, "onset_above_band_gap_eV": 0.53, "onset_of_direct_absorption_at_10_per_μm_eV": 2.85, "direct_absorption_at_589_nm_per_μm": 0, "efficiency_of_an_ideal_solar_cell_0.5_μm_thick_by_direct_absorption_percent": 8.2}, "structure": {"cell": {"a": 6.472, "c": 8.128}, "sites": [["Cs", "1a", 0, 0, 0], ["Cs", "2d", "1/3", "2/3", 0.3327], ["K", "1b", 0, 0, 0.5], ["Tl", "2d", "1/3", "2/3", 0.841], ["H", "6i", 0.1886, 0.8114, 0.6925]], "relaxed_in": "r²SCAN+rVV10", "starting_structure": "a calculated one from the Alexandria database"}, "ground_state": {"method": "r²SCAN+rVV10", "program": "dft", "energy_above_hull_meV_per_atom": 0, "magnetic_order": "none"}, "notes_on_the_results": {"notes": ["Every transition is moved up by 0.34 eV, which makes the least direct gap 2.58 eV, as in HSE06. The band gap in HSE06 is 2.06 eV, and without phonons nothing is absorbed between the two.", "The transition across r²SCAN+rVV10's least direct gap, at a point near k = (0.31, 0.31, 0), is weak: its Kane energy 2|p|²/m is 0.97 eV, as a mean over polarisations (1.4 across c and 0.01 along c). The first transition at that point whose mean Kane energy is 1 eV or more lies 1.29 eV higher.", "Some polarisation reaches 1 per μm at 2.58 eV, and at 2.91 eV all of them do, a spread of 0.33 eV. By axis, it is first reached at 2.58 eV across c and 2.91 eV along c.", "Up to 10 eV, the mean ε₂, smoothed by 0.1 eV, has peaks of 3.4 at 3.7 eV, 3.9 at 4.3 eV, 4.9 at 5.4 eV and 3.7 at 7.0 eV.", "The mean index rises by 0.3050 from 656 to 486 nm, for an Abbe number of 4.1, which doesn't count, since the crystal absorbs at or near those wavelengths.", "Sunlight (AM1.5G) offers 13.4 mA/cm² above the band gap of 2.06 eV, of which a film 500 nm thick on a mirror, with no reflection at its front, absorbs 5.2 by direct transitions. With only the radiative loss of a perfect absorber with that gap, a film's efficiency would be 8.2%. With so indirect a gap a real film also absorbs with a phonon's help, as silicon does, and could be far more efficient.", "Spin–orbit coupling, which is left out, narrows the least direct gap by 0.16 eV, and may move the onsets by as much."]}, "run_times": {"this_property": ["HSE06 single point with band energies (12 atoms, 36 k-points, bands at 1 k-point): 11 s on 16 vCPUs (AMD EPYC).", "r²SCAN+rVV10 single point with independent-particle optics (12 atoms, 72 k-points, 89 bands, k·p interpolation between the k-points): 33 s on 4 vCPUs (AMD EPYC).", "r²SCAN+rVV10 single point with independent-particle optics (12 atoms, 72 k-points, 1 k-point for the optics, 22 empty bands): 17 s on 4 vCPUs (AMD EPYC).", "Together these used 6.3 vCPU-minutes."]}}